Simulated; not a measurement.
{"formula": "Y5FeAu2", "space_group": "Pbam", "property": "a calculation that gave no result", "of": {"calculation": "a Mössbauer calculation", "settings": {"element": "Au"}}, "method": {"name": "a Mössbauer calculation, for the crystal as relaxed in r²SCAN", "program": "dft"}, "notes": ["The remaining notes are on the crystal's structure and ground state.", "r²SCAN puts the magnetic metals Cr, Fe and Co too low in energy beside many of their compounds, so one that has been made can seem unstable, most of all where that element is among its competing phases.", "r²SCAN can give a metal moments that are too large, or that the real one lacks, and can choose the wrong order."], "structure": {"cell": {"a": 8.57, "b": 11.806, "c": 4.017}, "sites": [["Y", "2a", 0, 0, 0], ["Y", "4g", 0.1553, 0.3106, 0], ["Y", "4h", 0.1777, 0.5849, 0.5], ["Fe", "2c", 0, 0.5, 0], ["Au", "4h", 0.0554, 0.8253, 0.5]], "relaxed_in": "r²SCAN", "starting_structure": "a guess, made by putting other elements into a known structure and scaling its cell"}, "ground_state": {"method": "r²SCAN", "program": "dft", "energy_above_hull_meV_per_atom": 141, "magnetic_order": "antiferromagnetic"}, "notes_on_the_results": {"notes": ["The electrons settled in another state when they were calculated again."]}, "run_times": {"this_calculation": ["r²SCAN single point with electric field gradients, 3 runs (32 atoms, 162 k-points, spin-polarised, 800 eV cutoff): 52 min to 2.2 h each on 16 vCPUs (Intel Xeon), summing to 4.1 h."]}}